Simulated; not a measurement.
{"formula": "Sr2InF7", "space_group": "P2_1/c", "property": "Seebeck coefficient against doping and temperature", "of": {"carriers": "electrons"}, "method": {"name": "Boltzmann equation at a constant relaxation time, on HSE06's bands with spin–orbit coupling, as our own script fitted them to its levels and r²SCAN's", "program": "The DFT code and BoltzTraP2 26.3.1", "known_error": "In our only tests with gaps over 1 eV in r²SCAN, on three oxides and TiCoSb, whose gaps reach 2.2 eV, it fell short of all 14 measured coefficients, typically by a third. Our checks add no k-points between the lines that a note describes, so a value can occasionally be off by several times what they show, above all where many bands cross near an edge, as in a supercell."}, "notes": ["Each mass is that of one parabolic band with as many electrons and the same conductivity or Seebeck coefficient.", "The values without an axis are for grains of all orientations side by side. In so low a symmetry the axes are the conductivity's principal ones, which are found anew at each doping and temperature.", "While one sign of carrier conducts, the coefficient depends on how the relaxation time changes with energy, and not on its length. The second set of values has scattering in proportion to the density of states, which in doped crystals missed measurements by more, nearly always falling short, and sometimes had the wrong sign.", "The highest power factor is sought among the dopings of 10¹⁷ to 10²¹ per cm³ that give the coefficient the carriers' own sign, and leave the Fermi level within 0.5 eV of the gap.", "Doping only moves the Fermi level in the static crystal's bands, which is crude at 10²¹ per cm³. Phonon drag and polarons are left out, and whether the crystal can be so doped or so heated isn't calculated.", "The remaining notes are on the crystal's structure and ground state.", "The gap of a halide in r²SCAN is typically 25 to 35% too narrow, by our tests."], "caution": "Some of these results are doubtful; see the notes after them.", "values": {"net_doping_per_cm3": [1e+18, 1e+19, 1e+20, 1e+21], "seebeck_coefficient_microvolt_per_K": {"300 K": [-426, -233, -80, null], "600 K": [-517, -320, -142, null], "900 K": [-571, -374, -187, null]}, "seebeck_coefficient_with_scattering_by_density_of_states_microvolt_per_K": {"300 K": [-380, -191, -53, null], "600 K": [-468, -273, -102, null], "900 K": [-520, -323, -141, null]}, "seebeck_coefficient_by_axis_microvolt_per_K": {"best conducting": {"300 K": [-425, -233, -79, null], "600 K": [-518, -322, -143, null], "900 K": [-572, -375, -188, null]}, "second": {"300 K": [-426, -234, -80, null], "600 K": [-517, -321, -142, null], "900 K": [-571, -374, -186, null]}, "third": {"300 K": [-425, -233, -79, null], "600 K": [-516, -319, -140, null], "900 K": [-569, -372, -185, null]}}, "conductivity_over_relaxation_time_1e18_per_ohm_m_s": {"300 K": [0.047, 0.47, 4.5, null], "600 K": [0.045, 0.45, 4.4, null], "900 K": [0.044, 0.44, 4.3, null]}, "conductivity_over_relaxation_time_by_axis_1e18_per_ohm_m_s": {"best conducting": {"300 K": [0.049, 0.48, 4.7, null], "600 K": [0.047, 0.47, 4.6, null], "900 K": [0.046, 0.46, 4.5, null]}, "second": {"300 K": [0.048, 0.48, 4.6, null], "600 K": [0.047, 0.47, 4.5, null], "900 K": [0.045, 0.45, 4.4, null]}, "third": {"300 K": [0.044, 0.44, 4.2, null], "600 K": [0.042, 0.42, 4.1, null], "900 K": [0.041, 0.41, 3.9, null]}}, "fermi_level_above_the_conduction_band_bottom_eV": {"300 K": [-0.06, 0.01, 0.13, null], "600 K": [-0.18, -0.06, 0.11, null], "900 K": [-0.32, -0.14, 0.08, null]}, "conductivity_mass_in_electron_masses": {"300 K": [0.6, 0.61, 0.62, null], "600 K": [0.62, 0.62, 0.64, null], "900 K": [0.64, 0.64, 0.66, null]}, "seebeck_mass_in_electron_masses": {"300 K": [0.59, 0.59, 0.6, null], "600 K": [0.6, 0.6, 0.61, null], "900 K": [0.61, 0.61, 0.61, null]}, "highest_power_factor_over_relaxation_time_1e10_W_per_m_K2_s": {"300 K": 3.2, "600 K": 8.9, "900 K": 16}, "doping_at_that_power_factor_per_cm3": {"300 K": 4e+19, "600 K": 1e+20, "900 K": 2e+20}, "seebeck_coefficient_at_that_power_factor_microvolt_per_K": {"300 K": -128, "600 K": -130, "900 K": -136}, "gap_of_these_bands_eV": 7.47}, "structure": {"cell": {"a": 5.46, "b": 12.288, "c": 8.302, "beta": 90.65}, "sites": [["Sr", "4e", 0.2366, 0.0622, 0.3244], ["Sr", "4e", 0.2359, 0.7211, 0.4457], ["In", "4e", 0.2795, 0.1251, 0.7874], ["F", "4e", 0.0126, 0.2448, 0.3065], ["F", "4e", 0.0139, 0.1043, 0.5899], ["F", "4e", 0.2003, 0.5419, 0.2879], ["F", "4e", 0.2079, 0.1414, 0.0348], ["F", "4e", 0.368, 0.5729, 0.6256], ["F", "4e", 0.4941, 0.1042, 0.5745], ["F", "4e", 0.4947, 0.229, 0.2981]], "relaxed_in": "r²SCAN", "starting_structure": "a measured one from the Crystallography Open Database"}, "ground_state": {"method": "r²SCAN", "program": "dft", "energy_above_hull_meV_per_atom": 0, "magnetic_order": "none"}, "notes_on_the_results": {"notes": ["The bands are r²SCAN's, corrected by a fit to HSE06's own levels at 36 k-points. Near the edges the fit misses a point that is left out of it by about 3 meV, on average.", "The bands have a gap of 7.47 eV, against a gap of 6.04 eV in r²SCAN with spin–orbit coupling.", "The sums count the calculated bands' states within 1.2 eV of the band edges, with BoltzTraP2's limit on the Fermi function's argument (fd._FD_XMAX) set to 60. For the second set, our script finds the mean squared velocity at each energy in bins of 0.005 meV, on up to eight randomly shifted k-meshes.", "BoltzTraP2 interpolated the bands from 294 k-points that symmetry leaves distinct, and misses further points near the edges by about 1 meV. The crystal's lattice planes lie up to 12.3 Å apart, so each k-point near a band edge was put on a line of 12 across the zone, at right angles to those planes. As a check, the sums were repeated with lines of half as many, and with a Fourier series that is smoother from one line to the next, each time with other random shifts. That changes the given tables of Seebeck coefficients and conductivities by 3% or less, with a coefficient's size taken as at least 86 μV/K and at most 500.", "A null Seebeck coefficient at one doping is where the Fermi level would lie over 0.5 eV beyond the gap, which wasn't calculated."]}, "run_times": {"this_property": ["r²SCAN+SOC single point with band energies, 5 runs (40 atoms, 24 k-points): from 50 s (bands at 37 k-points) to 1.7 min (bands at 27 k-points) on 16 vCPUs, summing to 6.6 min.", "Gaussian-process model of a hybrid's correction to the bands, 3 runs: 1 to 2 s each on 4 vCPUs (AMD EPYC), summing to 5 s.", "HSE06+SOC single point with band energies, 5 runs (40 atoms, 8 k-points, bands at 6 k-points, light settings): 1.9 to 8.1 min each on 32 vCPUs, summing to 23 min.", "r²SCAN+SOC single point with band energies, 4 runs (40 atoms, 24 k-points): from 1.9 min (bands at 50 k-points) to 12 min (bands at 51 k-points) on 16 vCPUs (Intel Xeon), summing to 23 min.", "BoltzTraP2, band interpolation and Boltzmann transport, 3 runs (40 atoms, 52 bands): from 1.8 min (213 irreducible k-points) to 1.9 min (294 irreducible k-points) on 4 vCPUs (AMD EPYC), summing to 5.5 min.", "Together these used 20 vCPU-hours."]}}